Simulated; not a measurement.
{"material": "amorphous Lu₂O₃ on InP", "family": "amorphous insulators on silicon, germanium and other cubic channels", "design": {"channel": "InP", "host": "Lu", "guest": null, "share": 0.5, "nitrogen": 0}, "what": "one periodic stack of amorphous Lu₂O₃ and InP(001), with two interfaces", "formula": "In48Lu56O96P40", "method": "A stack is periodic, with two abrupt interfaces on InP(001), and has no native oxide, interlayer, hydrogen or fixed charge. Both of the channel's faces end in In. The insulator has just enough extra anions to take the electrons of the faces' cut bonds. The insulator was melted and quenched between the faces by the learned potential PET-MAD, with every mass set to 25 u, under restraints that keep the channel whole, its back bonds free of anions, the anions apart and the film unpolarised. Then r²SCAN relaxed it for up to about eight steps at one k-point, with the channel's inner planes held, and lined up the two sides by the potentials at their atoms. The insulator's edges are medians over 6 cells of the glass alone, which PET-MAD quenched and r²SCAN relaxed. They are from PBE0 with 1/ε∞ of exact exchange, in one snapshot of PET-MAD's zero-point and 300 K vibrations. The channel's edges are HSE06's at r²SCAN's lattice, with the valence edge raised as spin–orbit coupling raises r²SCAN's. The code is our DFT code, but for the channel's lattice and spin–orbit shift and the glass's ε∞, which are VASP's.", "check_against_measurements": {"summary": "This method failed its check, against internal photoemission from one group on 12 channels and photoemission from seven groups on silicon. Between channels, a change in the insulator's conduction edge over the channel's valence edge was 0.68 eV off (root mean square), where 0.5 was allowed and predicting no change gives 0.70. A change of insulator was 0.69 eV off for electrons, against 0.64, and 0.87 for holes, against 0.92. Without silica, both were about twice as far off as predicting no change. Against internal photoemission, the conduction edges of insulators other than silica lay 0.5 eV too low on silicon, on average, and 0.5 eV too high on germanium. Barriers for holes were 0.7 eV too high on average, and Al₂O₃'s and HfO₂'s on silicon 0.9 to 2.3 eV too high. Nine of the alloy channels weren't compared, SiGe among them. The channel's gap, which the barrier for electrons subtracts, is unchecked, as are the density, the permittivity and the bonds.", "properties": {}}, "caveats": ["The potential feels no long-range field, and it sets where the ions near the interface end up, and so the interface's dipole. Melting eight pairs again in r²SCAN moved their mean barriers by up to 0.7 eV, and the standard errors leave that out.", "A stack has a gap if r²SCAN gives it over 0.3 eV at its one k-point. The others are averaged in, and the mean is unsound if they are the majority.", "By our own rule, a cell is partly crystallised if its cations' strongest Bragg peak is over half a perfect crystal's. Glassy ones have 0.15 to 0.4 of it, and some lie between.", "The hybrid's gaps of these glasses can miss those of real films by about 2 eV either way. Silica's is 9.9 eV against a measured 8.9 (Afanas'ev and Stesmans, 2000)."], "this_stack": {"electron_barrier_ev": 1.873, "hole_barrier_ev": 2.292, "r2scan_gap_at_one_k_point_ev": 1.456}, "mean_of_all_stacks": {"electron_barrier_ev": 2.25, "hole_barrier_ev": 1.915, "percent_with_a_gap": 100.0}, "partly_crystallised": false, "strongest_bragg_peak_of_the_cations": 0.431, "mean_atom_of_the_channel_faces": {"bonds_to_insulator_anions": 2.5, "bonds_to_insulator_cations": 0.062, "bonds_along_the_face": 0.0, "share_with_under_four_bonds": 0.0}, "largest_force_left_ev_angstrom": 0.263, "quench_ps": 13.8, "structure_from_learned_potential": {"lattice_angstrom": [[11.81, 0.0, 0.0], [0.0, 11.81, 0.0], [0.0, 0.0, 31.75]], "sites_fractional": [["In", 0.0193, 0.0203, 0.4585], ["In", 0.231, 0.2517, 0.4766], ["In", 0.9819, 0.4724, 0.4621], ["In", 0.2689, 0.7542, 0.4612], ["In", 0.5272, 0.0076, 0.4556], ["In", 0.7514, 0.2539, 0.453], ["In", 0.5049, 0.4932, 0.4789], ["In", 0.7533, 0.7188, 0.474], ["P", 0.1312, 0.3722, 0.4192], ["P", 0.374, 0.1335, 0.424], ["P", 0.1312, 0.8734, 0.4179], ["P", 0.3911, 0.6173, 0.4212], ["P", 0.6153, 0.3854, 0.4193], ["P", 0.8863, 0.1292, 0.4122], ["P", 0.6469, 0.8598, 0.4206], ["P", 0.8783, 0.6215, 0.4199], ["In", 0.0087, 0.2575, 0.3692], ["In", 0.2558, 0.0053, 0.3731], ["In", 0.0015, 0.7507, 0.3722], ["In", 0.2557, 0.5038, 0.3738], ["In", 0.4975, 0.2522, 0.3731], ["In", 0.7539, 0.9988, 0.3718], ["In", 0.5047, 0.7492, 0.3734], ["In", 0.7475, 0.5012, 0.372], ["P", 0.125, 0.125, 0.3255], ["P", 0.375, 0.375, 0.3255], ["P", 0.125, 0.625, 0.3255], ["P", 0.375, 0.875, 0.3255], ["P", 0.625, 0.125, 0.3255], ["P", 0.875, 0.375, 0.3255], ["P", 0.625, 0.625, 0.3255], ["P", 0.875, 0.875, 0.3255], ["In", 0.0, 0.0, 0.279], ["In", 0.25, 0.25, 0.279], ["In", 0.0, 0.5, 0.279], ["In", 0.25, 0.75, 0.279], ["In", 0.5, 0.0, 0.279], ["In", 0.75, 0.25, 0.279], ["In", 0.5, 0.5, 0.279], ["In", 0.75, 0.75, 0.279], ["P", 0.125, 0.375, 0.2325], ["P", 0.375, 0.125, 0.2325], ["P", 0.125, 0.875, 0.2325], ["P", 0.375, 0.625, 0.2325], ["P", 0.625, 0.375, 0.2325], ["P", 0.875, 0.125, 0.2325], ["P", 0.625, 0.875, 0.2325], ["P", 0.875, 0.625, 0.2325], ["In", 0.0, 0.25, 0.186], ["In", 0.25, 0.0, 0.186], ["In", 0.0, 0.75, 0.186], ["In", 0.25, 0.5, 0.186], ["In", 0.5, 0.25, 0.186], ["In", 0.75, 0.0, 0.186], ["In", 0.5, 0.75, 0.186], ["In", 0.75, 0.5, 0.186], ["P", 0.125, 0.125, 0.1395], ["P", 0.375, 0.375, 0.1395], ["P", 0.125, 0.625, 0.1395], ["P", 0.375, 0.875, 0.1395], ["P", 0.625, 0.125, 0.1395], ["P", 0.875, 0.375, 0.1395], ["P", 0.625, 0.625, 0.1395], ["P", 0.875, 0.875, 0.1395], ["In", 0.9965, 0.0052, 0.0931], ["In", 0.2414, 0.261, 0.0907], ["In", 0.9977, 0.5013, 0.0918], ["In", 0.2524, 0.7471, 0.0946], ["In", 0.4958, 0.0019, 0.0933], ["In", 0.7584, 0.2448, 0.0931], ["In", 0.4969, 0.5023, 0.0932], ["In", 0.7498, 0.746, 0.094], ["P", 0.1178, 0.3891, 0.0378], ["P", 0.359, 0.1248, 0.0465], ["P", 0.1343, 0.882, 0.0515], ["P", 0.3621, 0.6176, 0.0428], ["P", 0.6312, 0.3798, 0.0508], ["P", 0.8831, 0.1301, 0.0425], ["P", 0.6233, 0.8711, 0.0495], ["P", 0.8701, 0.624, 0.0454], ["In", 0.9916, 0.2689, 0.9869], ["In", 0.2293, 0.0065, 0.9946], ["In", 0.0099, 0.7615, 0.0082], ["In", 0.2285, 0.5236, 0.9858], ["In", 0.5265, 0.2192, 0.0156], ["In", 0.7691, 0.9755, 0.0021], ["In", 0.4689, 0.7727, 0.0079], ["In", 0.759, 0.4825, 0.9976], ["O", 0.0142, 0.9961, 0.7854], ["O", 0.0139, 0.5094, 0.5265], ["O", 0.3818, 0.7012, 0.866], ["O", 0.3198, 0.2929, 0.7363], ["O", 0.4024, 0.417, 0.7981], ["O", 0.2305, 0.8726, 0.7718], ["O", 0.8594, 0.9915, 0.5933], ["O", 0.993, 0.6736, 0.9526], ["O", 0.5415, 0.231, 0.8225], ["O", 0.3987, 0.8907, 0.5719], ["Lu", 0.0681, 0.72, 0.894], ["Lu", 0.7734, 0.9509, 0.8871], ["O", 0.8155, 0.4287, 0.5911], ["Lu", 0.3278, 0.4946, 0.7397], ["Lu", 0.0754, 0.9453, 0.7262], ["Lu", 0.5387, 0.9601, 0.9429], ["O", 0.9147, 0.9726, 0.508], ["O", 0.3979, 0.8803, 0.4865], ["Lu", 0.2879, 0.9866, 0.5259], ["Lu", 0.9481, 0.1319, 0.6246], ["Lu", 0.017, 0.0004, 0.9269], ["O", 0.558, 0.2888, 0.9572], ["O", 0.5095, 0.3213, 0.6139], ["O", 0.6253, 0.709, 0.5811], ["O", 0.191, 0.8461, 0.8613], ["O", 0.1616, 0.8998, 0.9452], ["O", 0.2045, 0.6076, 0.7041], ["O", 0.8274, 0.2414, 0.6519], ["Lu", 0.0197, 0.9478, 0.5612], ["O", 0.1122, 0.2079, 0.7772], ["O", 0.3412, 0.1449, 0.555], ["Lu", 0.5652, 0.4707, 0.8243], ["Lu", 0.6922, 0.2629, 0.6029], ["O", 0.1165, 0.1368, 0.9628], ["Lu", 0.8358, 0.6978, 0.7089], ["Lu", 0.2915, 0.5372, 0.8837], ["O", 0.7982, 0.414, 0.7076], ["O", 0.3209, 0.0885, 0.8078], ["O", 0.3834, 0.9164, 0.98], ["Lu", 0.4487, 0.2163, 0.6646], ["O", 0.0153, 0.3472, 0.9257], ["O", 0.9556, 0.5805, 0.6734], ["O", 0.1704, 0.8543, 0.5445], ["O", 0.3841, 0.6319, 0.5532], ["O", 0.8654, 0.3536, 0.487], ["O", 0.9355, 0.3442, 0.8318], ["Lu", 0.7959, 0.6574, 0.8266], ["Lu", 0.3789, 0.9891, 0.7527], ["O", 0.5933, 0.6465, 0.82], ["O", 0.7802, 0.7412, 0.6497], ["Lu", 0.1971, 0.2475, 0.5875], ["O", 0.2268, 0.6424, 0.9335], ["O", 0.168, 0.4536, 0.7746], ["Lu", 0.9646, 0.1652, 0.8102], ["O", 0.6405, 0.6523, 0.7125], ["Lu", 0.441, 0.3417, 0.9163], ["O", 0.2903, 0.4093, 0.9401], ["O", 0.2605, 0.2079, 0.6511], ["O", 0.4041, 0.6836, 0.6413], ["O", 0.9893, 0.7987, 0.7042], ["Lu", 0.4582, 0.2896, 0.5499], ["Lu", 0.3142, 0.8234, 0.9174], ["O", 0.3841, 0.6666, 0.761], ["O", 0.8496, 0.0771, 0.928], ["O", 0.4872, 0.1132, 0.7276], ["Lu", 0.5545, 0.6757, 0.8875], ["O", 0.1564, 0.0865, 0.4934], ["O", 0.6251, 0.4222, 0.7656], ["O", 0.973, 0.7926, 0.5922], ["O", 0.4948, 0.7604, 0.9423], ["O", 0.4207, 0.0389, 0.646], ["O", 0.8303, 0.6975, 0.5336], ["O", 0.824, 0.3339, 0.9707], ["O", 0.0794, 0.1103, 0.8685], ["Lu", 0.0586, 0.5213, 0.7254], ["O", 0.7547, 0.5625, 0.9388], ["Lu", 0.7064, 0.194, 0.8386], ["Lu", 0.0319, 0.6829, 0.5397], ["Lu", 0.242, 0.0222, 0.6458], ["O", 0.7481, 0.4851, 0.8364], ["O", 0.1439, 0.6303, 0.5907], ["Lu", 0.5587, 0.7431, 0.7634], ["O", 0.7356, 0.0233, 0.7194], ["O", 0.5764, 0.4299, 0.538], ["O", 0.6237, 0.1325, 0.6473], ["Lu", 0.1596, 0.2551, 0.9056], ["Lu", 0.7424, 0.9475, 0.7775], ["O", 0.1163, 0.0701, 0.5951], ["O", 0.732, 0.3019, 0.8879], ["Lu", 0.5942, 0.7158, 0.6477], ["O", 0.7706, 0.7714, 0.7717], ["Lu", 0.8568, 0.4301, 0.8975], ["O", 0.1749, 0.6461, 0.4981], ["O", 0.9303, 0.5552, 0.7749], ["O", 0.4822, 0.498, 0.8865], ["O", 0.8055, 0.0434, 0.8301], ["Lu", 0.5302, 0.0111, 0.5914], ["O", 0.5991, 0.159, 0.5596], ["O", 0.6238, 0.0776, 0.8904], ["O", 0.2395, 0.0327, 0.7129], ["O", 0.6643, 0.1113, 0.4768], ["O", 0.0386, 0.0829, 0.6824], ["Lu", 0.3217, 0.7445, 0.6956], ["Lu", 0.7407, 0.2028, 0.7068], ["Lu", 0.4336, 0.4999, 0.6194], ["O", 0.4653, 0.8525, 0.7128], ["O", 0.6136, 0.5317, 0.6303], ["Lu", 0.1648, 0.9924, 0.8232], ["Lu", 0.8252, 0.7364, 0.9361], ["Lu", 0.5799, 0.988, 0.686], ["O", 0.9353, 0.855, 0.8934], ["O", 0.4349, 0.4696, 0.687], ["Lu", 0.6952, 0.5503, 0.5631], ["O", 0.347, 0.211, 0.8889], ["O", 0.8371, 0.2012, 0.5635], ["Lu", 0.4951, 0.2783, 0.759], ["Lu", 0.9148, 0.4057, 0.6523], ["O", 0.6426, 0.9166, 0.5438], ["O", 0.6073, 0.6392, 0.4982], ["O", 0.7248, 0.759, 0.877], ["O", 0.2073, 0.8321, 0.6511], ["O", 0.5672, 0.919, 0.7872], ["Lu", 0.6224, 0.4715, 0.6966], ["Lu", 0.7192, 0.2013, 0.9421], ["O", 0.1667, 0.6208, 0.8448], ["Lu", 0.5134, 0.7715, 0.5339], ["O", 0.6232, 0.0859, 0.9855], ["O", 0.6168, 0.893, 0.6318], ["O", 0.3589, 0.3867, 0.4982], ["Lu", 0.2858, 0.7498, 0.5891], ["O", 0.9085, 0.8835, 0.9798], ["O", 0.4197, 0.9511, 0.8924], ["O", 0.3108, 0.3962, 0.5848], ["Lu", 0.1558, 0.2203, 0.7087], ["O", 0.0482, 0.3628, 0.6979], ["Lu", 0.231, 0.4971, 0.5352], ["Lu", 0.0523, 0.7185, 0.6457], ["Lu", 0.4473, 0.0942, 0.8558], ["Lu", 0.0516, 0.486, 0.8267], ["Lu", 0.8113, 0.4083, 0.7768], ["Lu", 0.943, 0.3465, 0.5491], ["Lu", 0.2524, 0.2978, 0.8021], ["Lu", 0.7572, 0.0597, 0.5321], ["O", 0.5878, 0.2935, 0.7018], ["O", 0.1913, 0.3865, 0.8582], ["O", 0.0268, 0.298, 0.609], ["O", 0.139, 0.3231, 0.5286], ["O", 0.7017, 0.8827, 0.9461], ["O", 0.9396, 0.5972, 0.869], ["Lu", 0.2745, 0.7349, 0.8129], ["O", 0.7961, 0.2248, 0.7759], ["Lu", 0.7771, 0.8247, 0.5901]]}, "structure_after_r2scan": {"lattice_angstrom": [[11.81, 0.0, 0.0], [0.0, 11.81, 0.0], [0.0, 0.0, 31.75]], "sites_fractional": [["In", 0.0162, 0.0145, 0.4557], ["In", 0.23, 0.2461, 0.4816], ["In", 0.9915, 0.4803, 0.4642], ["In", 0.2602, 0.7305, 0.4716], ["In", 0.5274, 0.017, 0.4522], ["In", 0.7541, 0.2557, 0.4513], ["In", 0.4941, 0.4974, 0.4779], ["In", 0.7478, 0.7155, 0.4729], ["P", 0.1336, 0.368, 0.421], ["P", 0.3715, 0.1389, 0.4226], ["P", 0.1377, 0.8647, 0.4209], ["P", 0.3849, 0.6196, 0.421], ["P", 0.6137, 0.387, 0.4196], ["P", 0.8855, 0.1281, 0.4106], ["P", 0.6456, 0.862, 0.4203], ["P", 0.8784, 0.6216, 0.4201], ["In", 0.0104, 0.2591, 0.3701], ["In", 0.2548, 0.0026, 0.3748], ["In", 0.004, 0.7518, 0.3735], ["In", 0.2525, 0.5012, 0.3747], ["In", 0.498, 0.2535, 0.3731], ["In", 0.7528, 0.9977, 0.3715], ["In", 0.503, 0.75, 0.3742], ["In", 0.7478, 0.5011, 0.3728], ["P", 0.125, 0.125, 0.3255], ["P", 0.375, 0.375, 0.3255], ["P", 0.125, 0.625, 0.3255], ["P", 0.375, 0.875, 0.3255], ["P", 0.625, 0.125, 0.3255], ["P", 0.875, 0.375, 0.3255], ["P", 0.625, 0.625, 0.3255], ["P", 0.875, 0.875, 0.3255], ["In", 0.0, 0.0, 0.279], ["In", 0.25, 0.25, 0.279], ["In", 0.0, 0.5, 0.279], ["In", 0.25, 0.75, 0.279], ["In", 0.5, 0.0, 0.279], ["In", 0.75, 0.25, 0.279], ["In", 0.5, 0.5, 0.279], ["In", 0.75, 0.75, 0.279], ["P", 0.125, 0.375, 0.2325], ["P", 0.375, 0.125, 0.2325], ["P", 0.125, 0.875, 0.2325], ["P", 0.375, 0.625, 0.2325], ["P", 0.625, 0.375, 0.2325], ["P", 0.875, 0.125, 0.2325], ["P", 0.625, 0.875, 0.2325], ["P", 0.875, 0.625, 0.2325], ["In", 0.0, 0.25, 0.186], ["In", 0.25, 0.0, 0.186], ["In", 0.0, 0.75, 0.186], ["In", 0.25, 0.5, 0.186], ["In", 0.5, 0.25, 0.186], ["In", 0.75, 0.0, 0.186], ["In", 0.5, 0.75, 0.186], ["In", 0.75, 0.5, 0.186], ["P", 0.125, 0.125, 0.1395], ["P", 0.375, 0.375, 0.1395], ["P", 0.125, 0.625, 0.1395], ["P", 0.375, 0.875, 0.1395], ["P", 0.625, 0.125, 0.1395], ["P", 0.875, 0.375, 0.1395], ["P", 0.625, 0.625, 0.1395], ["P", 0.875, 0.875, 0.1395], ["In", 0.9942, 0.0072, 0.0929], ["In", 0.2402, 0.2615, 0.0903], ["In", 0.9962, 0.5022, 0.0911], ["In", 0.2519, 0.7471, 0.0945], ["In", 0.495, 0.0023, 0.093], ["In", 0.7556, 0.248, 0.0927], ["In", 0.4954, 0.5029, 0.0932], ["In", 0.7482, 0.7477, 0.0938], ["P", 0.1137, 0.3878, 0.0365], ["P", 0.3553, 0.1228, 0.0456], ["P", 0.1308, 0.8813, 0.0518], ["P", 0.3581, 0.6147, 0.0421], ["P", 0.626, 0.3797, 0.0489], ["P", 0.8792, 0.132, 0.0417], ["P", 0.623, 0.8733, 0.0484], ["P", 0.8657, 0.6238, 0.0442], ["In", 0.9813, 0.2699, 0.9862], ["In", 0.2236, 0.0031, 0.9946], ["In", 0.0081, 0.7608, 0.0076], ["In", 0.2228, 0.5225, 0.9846], ["In", 0.521, 0.219, 0.014], ["In", 0.7682, 0.9793, 0.9996], ["In", 0.4673, 0.77, 0.0088], ["In", 0.7502, 0.4855, 0.9956], ["O", 0.9871, 0.9871, 0.7809], ["O", 0.9898, 0.5068, 0.5318], ["O", 0.3797, 0.7024, 0.8661], ["O", 0.3113, 0.2845, 0.7396], ["O", 0.3952, 0.4158, 0.8015], ["O", 0.2094, 0.8673, 0.7688], ["O", 0.8588, 0.9867, 0.5915], ["O", 0.9886, 0.6728, 0.952], ["O", 0.5252, 0.2139, 0.8191], ["O", 0.3931, 0.8957, 0.5712], ["Lu", 0.0637, 0.7202, 0.8936], ["Lu", 0.7653, 0.9473, 0.8861], ["O", 0.7993, 0.4214, 0.5921], ["Lu", 0.3205, 0.4973, 0.745], ["Lu", 0.0658, 0.9361, 0.7238], ["Lu", 0.5342, 0.9562, 0.9446], ["O", 0.9097, 0.9716, 0.5057], ["O", 0.414, 0.9075, 0.4863], ["Lu", 0.2876, 0.9899, 0.5233], ["Lu", 0.9406, 0.1251, 0.6245], ["Lu", 0.0082, 0.9962, 0.9288], ["O", 0.5442, 0.2819, 0.9537], ["O", 0.495, 0.3141, 0.6156], ["O", 0.6055, 0.7083, 0.5801], ["O", 0.1853, 0.8487, 0.8606], ["O", 0.1542, 0.8947, 0.9456], ["O", 0.2016, 0.5993, 0.705], ["O", 0.8203, 0.2363, 0.6521], ["Lu", 0.018, 0.946, 0.5578], ["O", 0.1112, 0.1889, 0.781], ["O", 0.3165, 0.1658, 0.5437], ["Lu", 0.5597, 0.4785, 0.8237], ["Lu", 0.6809, 0.2563, 0.6044], ["O", 0.111, 0.1353, 0.9614], ["Lu", 0.8326, 0.6832, 0.7057], ["Lu", 0.287, 0.5376, 0.8824], ["O", 0.7946, 0.4149, 0.7081], ["O", 0.3128, 0.0606, 0.8086], ["O", 0.3765, 0.9106, 0.9803], ["Lu", 0.4418, 0.2005, 0.6654], ["O", 0.0049, 0.3446, 0.925], ["O", 0.9576, 0.5724, 0.6712], ["O", 0.1678, 0.8489, 0.5382], ["O", 0.3532, 0.6706, 0.5299], ["O", 0.8701, 0.353, 0.4842], ["O", 0.9312, 0.3452, 0.8316], ["Lu", 0.7933, 0.6591, 0.8264], ["Lu", 0.3628, 0.9846, 0.7496], ["O", 0.591, 0.6525, 0.8193], ["O", 0.7731, 0.7151, 0.645], ["Lu", 0.1867, 0.2503, 0.5884], ["O", 0.2214, 0.6416, 0.9319], ["O", 0.1608, 0.4423, 0.7746], ["Lu", 0.9549, 0.167, 0.8125], ["O", 0.6362, 0.6514, 0.7117], ["Lu", 0.4305, 0.3395, 0.9128], ["O", 0.2845, 0.4089, 0.9384], ["O", 0.253, 0.2068, 0.6512], ["O", 0.3917, 0.6723, 0.6375], ["O", 0.9767, 0.7957, 0.6992], ["Lu", 0.45, 0.2931, 0.5504], ["Lu", 0.3088, 0.8202, 0.9186], ["O", 0.3792, 0.668, 0.7624], ["O", 0.8383, 0.0717, 0.9306], ["O", 0.4797, 0.1074, 0.7274], ["Lu", 0.5526, 0.674, 0.8894], ["O", 0.1483, 0.0818, 0.4914], ["O", 0.6202, 0.417, 0.7666], ["O", 0.9697, 0.7912, 0.5908], ["O", 0.4904, 0.7568, 0.9431], ["O", 0.4066, 0.0319, 0.6443], ["O", 0.8191, 0.6985, 0.5337], ["O", 0.8124, 0.338, 0.9665], ["O", 0.0654, 0.1072, 0.8681], ["Lu", 0.0545, 0.5094, 0.7243], ["O", 0.742, 0.5648, 0.9363], ["Lu", 0.6903, 0.1807, 0.8358], ["Lu", 0.0119, 0.6785, 0.5379], ["Lu", 0.2287, 0.0183, 0.6448], ["O", 0.7425, 0.488, 0.8364], ["O", 0.1424, 0.63, 0.5862], ["Lu", 0.5612, 0.7462, 0.7618], ["O", 0.7555, 0.0251, 0.7162], ["O", 0.5649, 0.4334, 0.5371], ["O", 0.6143, 0.1209, 0.6486], ["Lu", 0.1474, 0.2514, 0.9055], ["Lu", 0.786, 0.9415, 0.7726], ["O", 0.1121, 0.069, 0.5927], ["O", 0.7256, 0.2944, 0.8831], ["Lu", 0.5838, 0.7106, 0.6466], ["O", 0.7839, 0.7603, 0.7694], ["Lu", 0.8473, 0.4264, 0.8958], ["O", 0.1324, 0.6183, 0.4897], ["O", 0.929, 0.5479, 0.7735], ["O", 0.4786, 0.4984, 0.8866], ["O", 0.8047, 0.0408, 0.8304], ["Lu", 0.5338, 0.003, 0.5963], ["O", 0.5834, 0.1553, 0.5605], ["O", 0.6161, 0.0714, 0.8885], ["O", 0.2292, 0.0314, 0.7119], ["O", 0.6657, 0.1146, 0.4756], ["O", 0.0375, 0.0759, 0.6798], ["Lu", 0.3141, 0.7372, 0.6935], ["Lu", 0.7402, 0.2037, 0.7082], ["Lu", 0.4182, 0.4828, 0.6289], ["O", 0.4527, 0.8475, 0.7129], ["O", 0.5969, 0.524, 0.6313], ["Lu", 0.1467, 0.9893, 0.8207], ["Lu", 0.8204, 0.7355, 0.9363], ["Lu", 0.5891, 0.9802, 0.6943], ["O", 0.9306, 0.8537, 0.8925], ["O", 0.431, 0.4631, 0.6947], ["Lu", 0.68, 0.548, 0.5655], ["O", 0.3289, 0.2159, 0.8816], ["O", 0.8215, 0.1973, 0.5637], ["Lu", 0.4877, 0.2773, 0.7578], ["Lu", 0.9079, 0.3996, 0.651], ["O", 0.644, 0.9152, 0.5465], ["O", 0.6005, 0.6411, 0.4965], ["O", 0.7209, 0.7603, 0.8765], ["O", 0.2005, 0.8271, 0.65], ["O", 0.603, 0.9189, 0.7726], ["Lu", 0.6201, 0.4686, 0.6982], ["Lu", 0.71, 0.2017, 0.9397], ["O", 0.1635, 0.6226, 0.8424], ["Lu", 0.5122, 0.784, 0.5285], ["O", 0.6176, 0.0867, 0.9842], ["O", 0.6195, 0.8865, 0.6375], ["O", 0.3488, 0.3938, 0.4994], ["Lu", 0.2816, 0.752, 0.5848], ["O", 0.9086, 0.8841, 0.9789], ["O", 0.4146, 0.949, 0.8947], ["O", 0.2989, 0.4037, 0.5859], ["Lu", 0.1516, 0.2136, 0.7106], ["O", 0.04, 0.3507, 0.6974], ["Lu", 0.2102, 0.4922, 0.5352], ["Lu", 0.0491, 0.7128, 0.6428], ["Lu", 0.4325, 0.0888, 0.8562], ["Lu", 0.0463, 0.4874, 0.8261], ["Lu", 0.8065, 0.4066, 0.7785], ["Lu", 0.9283, 0.3413, 0.5483], ["Lu", 0.2473, 0.2927, 0.8059], ["Lu", 0.7526, 0.0558, 0.5308], ["O", 0.5846, 0.2891, 0.7008], ["O", 0.1798, 0.3891, 0.859], ["O", 0.0157, 0.2933, 0.6079], ["O", 0.1251, 0.3262, 0.529], ["O", 0.6981, 0.8789, 0.9465], ["O", 0.9354, 0.5975, 0.8683], ["Lu", 0.2708, 0.7399, 0.8133], ["O", 0.7926, 0.2233, 0.7766], ["Lu", 0.7731, 0.8201, 0.5901]]}, "definitions": "The barrier for holes is the channel's valence edge less the insulator's, and that for electrons is the insulator's conduction edge less the channel's. By our own rule, the glass's valence edge passes over one filled level for every 20 anions, which in oxides usually puts it 0.2 to 0.7 eV under the highest, and with nitrogen can put it further. Its conduction edge passes over up to as many empty levels that are spread over fewer than ten atoms.", "run_times": ["r²SCAN and HSE06 on the channel's crystal in our DFT code (8 atoms): 28 s on 16 vCPUs (AMD EPYC).", "melt, quench and vibrations of the glass with PET-MAD, 6 runs (100 atoms): 776 to 1,995 s each on 4 vCPUs (AMD EPYC, Intel Xeon).", "r²SCAN relaxation of the glass in our DFT code, 6 runs (100 atoms): 135 to 831 s each on 16 vCPUs (AMD EPYC).", "levels of the glass in our DFT code, once with HSE06 and twice with dielectric-dependent PBE0, 6 runs (100 atoms): 531 to 915 s each on 16 vCPUs (AMD EPYC, Intel Xeon).", "melt and quench of the insulator on the channel with PET-MAD, 10 runs (240 atoms): 660 to 1,593 s each on 16 vCPUs (AMD EPYC, Intel Xeon).", "r²SCAN relaxation of the stack in our DFT code, 10 runs (240 atoms): 294 to 681 s each on 16 vCPUs (AMD EPYC, Intel Xeon)."]}